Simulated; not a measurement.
{"formula": "Sc2IrPdGa4", "space_group": "Amm2", "property": "orbital make-up of the electronic states", "method": {"name": "r²SCAN, with Löwdin's projections of the states", "program": "our DFT code", "known_error": "In our tests on 61 crystals, our DFT code and VASP agreed within 0.05 eV on a centre and 1 point on a share nine times in ten, but another choice of orbitals often changes a share by 10 to 60% of itself, and typically moves a centre by 0.1 eV, or by 0.3 for an early metal's d and 0.7 for a metal's p."}, "notes": ["Our DFT code projects the states on free atoms' orbitals, made orthogonal by Löwdin's method, and our own script averages over energy, so counts and shares are approximate.", "A shell's centre is the mean energy of the middle 80% of its filled states, over all its element's atoms, and its marks are the means around their 10% and 90% points. Its count includes its share of the bonds, so a formally empty shell has one too.", "Energies are from the Fermi level, and states are counted down to −12 eV, or −17 for Sc 3d, Ga 4s and Ga 4p. A shell may have gaps between its marks, so its centre is a mean and needn't be a level. Weight in a distant band can pull a mark far out, and the centre too.", "Densities of states are of both spins, and are converged to about 5%, except beside narrow peaks and in dips. Those at the Fermi level are averaged over about 0.1 eV, so beside a steep edge they take in its tail.", "The rest of the states lies in shells that aren't named, such as most elements' outer s, or in no orbital, as between the atoms. Most metals' empty p shells aren't projected on, so their neighbours' counts and shares take in part of that weight.", "The d shell of Sc is wide enough to take in part of the neighbours' states, so its weight in the filled states and at the Fermi level can be too high.", "These states are calculated without spin–orbit coupling, which would split Ir 5d."], "structure": {"cell": {"a": 6.507, "b": 4.216, "c": 9.749}, "sites": [["Sc", "2a", 0, 0, 0], ["Sc", "2b", 0.5, 0, 0.167], ["Ir", "2a", 0, 0, 0.2872], ["Pd", "2b", 0.5, 0, 0.8803], ["Ga", "4c", 0.1999, 0, 0.7129], ["Ga", "4c", 0.3004, 0, 0.4534]], "relaxed_in": "r²SCAN", "starting_structure": "a calculated one from the Open Quantum Materials Database"}, "values": {"filled_shells": {"Sc 3d": {"electrons_per_atom": 1.8, "centre_eV": -2.04, "lower_mark_eV": -6.0, "upper_mark_eV": -0.2}, "Ir 5d": {"electrons_per_atom": 8.1, "centre_eV": -2.8, "lower_mark_eV": -4.8, "upper_mark_eV": -1.1}, "Pd 4d": {"electrons_per_atom": 9.2, "centre_eV": -3.81, "lower_mark_eV": -5.2, "upper_mark_eV": -2.3}, "Ga 4s": {"electrons_per_atom": 1.1, "centre_eV": -6.95, "lower_mark_eV": -9.5, "upper_mark_eV": -2.3}, "Ga 4p": {"electrons_per_atom": 2.3, "centre_eV": -3.29, "lower_mark_eV": -7.5, "upper_mark_eV": -0.6}}, "states_at_the_fermi_level_per_eV_per_atom": 0.49, "mean_states_per_eV_per_atom_in_ranges_from_the_fermi_level": {"−1.5 to 0 eV": 0.55, "−0.3 to 0 eV": 0.55, "0 to 0.3 eV": 0.44, "0 to 1.5 eV": 0.37}, "shares_at_the_fermi_level_percent": {"Sc 3d": 42, "Ga 4p": 32, "Ir 5d": 12, "Pd 4d": 4, "Ga 4s": 3, "the rest": 6}, "states_at_the_fermi_level_per_eV_per_atom_of_its_element": {"Sc 3d": 0.83, "Ir 5d": 0.47, "Pd 4d": 0.18, "Ga 4s": 0.033, "Ga 4p": 0.32}}, "ground_state": {"method": "r²SCAN", "program": "our DFT code", "energy_above_hull_meV_per_atom": 11, "magnetic_order": "none"}, "notes_on_the_results": {"notes": ["Within 1.5 eV of the Fermi level the density of states, per eV and atom and averaged over about 0.1 eV, is highest (0.66) at −1.00 eV. Within 1.5 eV of the Fermi level it is lowest (0.20) at +0.80 eV."]}, "run_times": {"this_property": ["Our DFT code, r²SCAN single point with density of states (8 atoms, 486 k-points, 2,890-point k-mesh for the density of states): 49 s on 16 vCPUs (AMD EPYC)."]}}